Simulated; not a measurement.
{"title": "SiH₃* → SiH₂* + H*, at two bonded surface atoms (C–SiH₃ and bare C) on otherwise H-covered diamond(110)", "sort": "decomposition of an adsorbed fragment", "process": "epitaxy on diamond from the vapour, or its doping, pretreatment or contamination", "equation": "SiH₃* → SiH₂* + H*", "surface": "H-covered diamond(110): unreconstructed. Each dangling bond bears H, except at the reacting site. The site is two bonded surface atoms (C and C), of which the first bears SiH₃ and the second nothing. What it costs to uncover a site isn't counted. In the equation, * marks a group on the surface.", "series": [{"series": "decomposition of an adsorbed fragment, as the reaction changes (crystal: diamond; face: (110); cover of the other sites: H; site: two bonded surface atoms; other atom's group: nothing)", "what_changes": "the reaction", "here": "SiH₃* → SiH₂* + H*, at two bonded surface atoms (C–SiH₃ and bare C)"}, {"series": "decomposition of an adsorbed fragment, as the face changes (reaction: SiH₃* → SiH₂* + H*; crystal: diamond; cover of the other sites: H; other atom's group: nothing)", "what_changes": "the face", "here": "(110), at two bonded surface atoms (C–SiH₃ and bare C)"}], "method": {"slab": "The slab has 4 atomic layers, and was built at the bulk's r²SCAN+rVV10 lattice constants. Its lowest layer is held, as is the underside's ending of H. The top's reconstruction and cover were chosen, and weren't tested against others. For this record DFT relaxed all but the 48 held atoms of the slab's 146 (SiC₉₆H₄₉), in a periodic cell of 10.06 by 10.67 Å at 90° (1.07 nm²) that is 20 Å high. Any DFT that went into making the slab beforehand, as for its lattice constants, was done in our DFT code, another plane-wave PAW code.", "dft": "Plane-wave PAW DFT in VASP 6.6.1, with a cutoff of 500 eV, a 2×2 mesh of k-points shifted from Γ by 0.5 and 0.5 of a step, Gaussian smearing of 0.02 eV and a dipole correction. The PAW datasets are VASP's C_GW_new, H_GW and Si, whose projectors are applied in real space on slabs. Structures were converged on r²SCAN+rVV10's own forces, to 0.03 eV/Å unless a doubt says otherwise, by our optimiser, in which a learned potential only chooses the next point. Each energy is then a single point from a fresh start, with its total moment held at a whole number. Where a closed shell on a slab had orbitals that polarise easily, or a narrow gap, a start with opposed moments was tried too, and a triplet if that won, if the gap was narrow or, in r²SCAN+rVV10, if one atom had filled and empty levels close together. A molecule with a small gap was tried at other total moments. Other methods began from r²SCAN+rVV10's moments, and on a slab kept an open shell's total. The lowest state is given, and that search can miss a lower one. The values in HSE06-D3(BJ), rev-vdW-DF2 and RPBE are such single points on r²SCAN+rVV10's structures, and not those methods' own minima or saddles. RPBE has no dispersion term, so can put a state that dispersion binds, as it does a large adsorbed molecule, far too high. Short launches in RPBE start each run, seed its spins, and print the charges of r²SCAN+rVV10's orbitals, which they then hold still. Their energies and forces, of which VASP can warn, aren't used.", "search": "Paths were searched with the potential PET-MAD (PET-MAD-S 1.6, learned from r²SCAN without spin), with D3(BJ) added. From 1 choice of reacting atoms it relaxed 95 poses with the bonds half made, tried to climb from 1 of them to saddles, and drove the bonds from 10 other starts, and found 10 paths, repeats included. One of the lowest paths was then tried in DFT. Each saddle has a negative curvature in DFT, and was followed down on both sides. A lower path, or another reaction altogether, may exist.", "clusters": "A value “on a cluster” is the slab's in HSE06-D3(BJ), plus the named method's less HSE06-D3(BJ)'s on C4H11Si, which is cut from each structure around the reacting atoms, with H on its 7 cut bonds. A gas is its own cluster. Those runs are PySCF's, all-electron and scalar-relativistic (X2C), with density fitting and no counterpoise correction. The functionals are in x2c-TZVPPall with added diffuse functions, and the VV10 and rVV10 terms are evaluated on densities that were converged without them. CCSD(T) is on restricted Hartree–Fock orbitals in x2c-TZVPPall, with a frozen core, and without the empty natural orbitals that MP2 and HSE06 hardly fill. MP2 adds those orbitals and the step to x2c-QZVPPall with diffuse functions, without extrapolating. Whatever the cluster leaves out, such as most of a molecule's binding by dispersion, stays the hybrid's. As a test of the cut, the change from r²SCAN+rVV10 to HSE06-D3(BJ) in the barrier differs by 0.00 eV between cluster and slab, or 0% of that value. In six other cases, ωB97M-V's values on a cluster lay a mean 0.07 eV (6%) from its values on the whole slab in our DFT code, mostly binding more, and 0.19 eV (25%) for one adsorption.", "zero_point_terms": "They are harmonic, from the vibrations of 9 atoms at and around the reacting bonds, with all the others held. Each is for r²SCAN+rVV10's own states, and needn't suit a method whose value is between others. DFT's are from central differences of 0.03 Å, which soften the turning of an X–H, so that a free H₂'s or HF's reads up to about 200i cm⁻¹. "}, "known_errors": ["This sort of step missed our check against measurements. Against a barrier that we estimated from the measured lifetime of SiH₃ on Si(001) and an assumed prefactor, with zero-point terms added and the lowest of our mechanisms, r²SCAN+rVV10 was 0.34 eV too low (36% of its size). On the same structures the error was 0.34 eV (37%) in HSE06-D3(BJ), 0.53 eV (56%) in rev-vdW-DF2, 0.40 eV (43%) in RPBE. These checks, and any counts of repeated searches, are from calculations in our DFT code, another code. On our DFT code's structures for 81 cases, VASP's barriers and energies differed from that code's by a mean 0.016 eV in r²SCAN+rVV10 (1.4% of their mean size), by 0.009 eV or less in HSE06-D3(BJ) and RPBE (under 1%), and by 0.031 eV in rev-vdW-DF2 (3%). In the 38 quickest of 64 cases that were repeated whole, r²SCAN+rVV10's values differed by a median 0.013 eV (1%). But three of those searches ended with another path or site, and had values up to fourfold, or 1.5 eV, apart.", "In 94 random steps of this kind, a second search with two to four times the tries found a path more than 0.1 eV lower, or one with no barrier, in 6, where barriers averaged 1.0 eV. Six slower ones hadn't ended, and neither search can find a mechanism that wasn't among its routes.", "In our DFT code, a finer k-mesh moved barriers and reaction energies by under 0.01 eV on average (under 1%), and by 0.17 eV at most.", "Energies are electronic ones, extrapolated to no smearing, with no zero-point, thermal or entropy terms and no spin–orbit coupling. They hold for this slab and coverage, and the slab's size wasn't varied for this case."], "reacting_bonds": {"site_and_mechanism": "the group's H moves to a surface C atom that is bonded to its site", "bonds_to_form": ["H145–C6"], "bonds_to_break": ["Si143–H145"]}, "outcome": "One saddle was found on the path.", "values": [{"quantity": "barrier", "definition": "The energy of the saddle less that of the surface before the step.", "eV": {"r²SCAN+rVV10": 1.01, "CCSD(T) on a cluster": 1.11, "HSE06-D3(BJ)": 1.0, "rev-vdW-DF2": 0.88, "RPBE": 0.96, "ωB97M-V on a cluster": 1.12}, "agreement": "The slab's 3 methods with dispersion span 0.13 eV, or 13% of r²SCAN+rVV10's value.", "zero_point_term_to_add_eV": {"r²SCAN+rVV10": -0.08}}, {"quantity": "reverse barrier", "definition": "The energy of the saddle less that of the path's end.", "eV": {"r²SCAN+rVV10": 1.1, "CCSD(T) on a cluster": 1.33, "HSE06-D3(BJ)": 1.22, "rev-vdW-DF2": 1.05, "RPBE": 1.05, "ωB97M-V on a cluster": 1.28}, "agreement": "The slab's 3 methods with dispersion span 0.17 eV, or 15% of r²SCAN+rVV10's value.", "zero_point_term_to_add_eV": {"r²SCAN+rVV10": -0.16}}, {"quantity": "reaction energy", "definition": "The energy of the path's end less that of the surface before the step. It's negative where the step releases energy. The product is the minimum in which this path ends, and may not be the lowest.", "eV": {"r²SCAN+rVV10": -0.09, "CCSD(T) on a cluster": -0.22, "HSE06-D3(BJ)": -0.22, "rev-vdW-DF2": -0.17, "RPBE": -0.08, "ωB97M-V on a cluster": -0.16}, "agreement": "The slab's 3 methods with dispersion agree on the sign, and span 0.13 eV. RPBE, without dispersion, has the same sign as r²SCAN+rVV10.", "zero_point_term_to_add_eV": {"r²SCAN+rVV10": 0.08}}, {"quantity": "reaction energy to the lowest product found", "definition": "The same equation's energy, to the lowest product of a separate search over sites and conformers, which a learned potential proposed and DFT relaxed. No path to that product was calculated. This case's series take this value. Its route or site, before it relaxed: the group's H moves to a surface C atom that is bonded to its site. In it C6 is bonded to H145, C10, C30 and C11; Si143 is bonded to H144, H146 and C11; H145 is bonded to C6.", "eV": {"r²SCAN+rVV10": -0.26, "HSE06-D3(BJ)": -0.36, "rev-vdW-DF2": -0.35, "RPBE": -0.24}, "agreement": "The slab's 3 methods with dispersion agree on the sign, and span 0.10 eV, or 38% of r²SCAN+rVV10's value. RPBE, without dispersion, has the same sign as r²SCAN+rVV10."}], "rate_constants": {"about": "log₁₀ of rates in s⁻¹ over one saddle at one site, by harmonic transition-state theory. Each takes its method's energies, and r²SCAN+rVV10's quantum vibrations of the atoms that the zero-point terms cover, with those under 50 cm⁻¹ raised to that. The spread is that of the methods with dispersion. It isn't the whole error, since tunnelling, other paths, anharmonic motion and the other atoms' entropy are left out. None is given where a barrier is too low for the theory, or from a molecule that the method binds by under 3kT. They haven't been checked against measurements, and aren't rates of growth or etching.", "tables": [{"of": "From the surface before the step over the saddle.", "rates": [{"celsius": 700, "log10_per_second": {"r²SCAN+rVV10": 8.1, "CCSD(T) on a cluster": 7.6, "HSE06-D3(BJ)": 8.1, "rev-vdW-DF2": 8.8, "RPBE": 8.3, "ωB97M-V on a cluster": 7.5}, "spread_in_decades": 1.3}, {"celsius": 900, "log10_per_second": {"r²SCAN+rVV10": 8.9, "CCSD(T) on a cluster": 8.5, "HSE06-D3(BJ)": 9.0, "rev-vdW-DF2": 9.5, "RPBE": 9.1, "ωB97M-V on a cluster": 8.5}, "spread_in_decades": 1.0}, {"celsius": 1100, "log10_per_second": {"r²SCAN+rVV10": 9.6, "CCSD(T) on a cluster": 9.2, "HSE06-D3(BJ)": 9.6, "rev-vdW-DF2": 10.0, "RPBE": 9.7, "ωB97M-V on a cluster": 9.1}, "spread_in_decades": 0.9}]}, {"of": "Backwards from the path's end over the saddle.", "rates": [{"celsius": 700, "log10_per_second": {"r²SCAN+rVV10": 7.8, "CCSD(T) on a cluster": 6.6, "HSE06-D3(BJ)": 7.2, "rev-vdW-DF2": 8.1, "RPBE": 8.1, "ωB97M-V on a cluster": 6.8}, "spread_in_decades": 1.5}, {"celsius": 900, "log10_per_second": {"r²SCAN+rVV10": 8.7, "CCSD(T) on a cluster": 7.7, "HSE06-D3(BJ)": 8.2, "rev-vdW-DF2": 8.9, "RPBE": 8.9, "ωB97M-V on a cluster": 7.9}, "spread_in_decades": 1.2}, {"celsius": 1100, "log10_per_second": {"r²SCAN+rVV10": 9.3, "CCSD(T) on a cluster": 8.5, "HSE06-D3(BJ)": 8.9, "rev-vdW-DF2": 9.5, "RPBE": 9.5, "ωB97M-V on a cluster": 8.6}, "spread_in_decades": 1.0}]}]}, "notes": ["The search met a form of the surface 0.06 eV below the one that it began from, and energies count from the lower. A state that doesn't share that form may be too high by about as much.", "HSE06-D3(BJ)'s exact exchange is on VASP's coarser grid (PRECFOCK = Fast). "], "states": {"about": "All of these are r²SCAN+rVV10's, unless a key names another method. An atom's number is its place in the cell, and a bonded neighbour is any atom within about 1.3 times the sum of the covalent radii, which at a saddle can be a mere contact. Energies count from the surface before the step, with any arriving gas far away. An imaginary wavenumber is from DFT's curvature along a direction that the optimiser's model gave, so its size is roughly a lower limit. Stiff vibrations are the harmonic ones above 1300 cm⁻¹, of the atoms around the reacting bonds alone. An atom's moment is that within its Voronoi cell. A slab's gap and edges are those of the whole thin slab at its k-points, surface states and underside included, so they aren't the material's own. Those points omit Γ, so they can overstate even the slab's gap, and serve only to compare states. The dipole is the whole cell's, and is positive where its positive end is on top. Bader's charges are from VASP's smooth valence density, in basins that critic2 found, and in tests lay up to 0.23 e from those of our DFT code (about 6% of Si's, and 10% of H's). ", "in_order": [{"state": "the surface before the step", "is": "a minimum", "energy_eV": 0.0, "lengths_Å": {"H145–C6": 2.85, "Si143–H145": 1.49}, "stiff_vibrations_per_cm": [1357, 2178, 2182, 2195, 3048], "bonded_neighbours_Å": {"C6": "C30 1.49, C10 1.49, C11 1.49", "Si143": "H144 1.49, H146 1.49, H145 1.49, C11 1.92", "H145": "Si143 1.49"}, "bader_charges_e": {"C6": -0.08, "Si143": 2.61, "H145": -0.66}, "moments_muB": {"cell": 1.0, "C6": 0.68}, "gap_eV": {"r²SCAN+rVV10": 2.21, "HSE06-D3(BJ)": 2.94}, "band_edges_from_the_vacuum_eV": {"r²SCAN+rVV10": {"highest_filled": -3.91, "lowest_empty": -1.69}, "HSE06-D3(BJ)": {"highest_filled": -4.35, "lowest_empty": -1.41}}, "dipole_e_Å": -0.27}, {"state": "the path's start", "is": "a minimum", "energy_eV": 0.0, "lengths_Å": {"H145–C6": 2.85, "Si143–H145": 1.49}, "stiff_vibrations_per_cm": [1357, 2178, 2182, 2195, 3048], "bonded_neighbours_Å": {"C6": "C30 1.49, C10 1.49, C11 1.49", "Si143": "H144 1.49, H146 1.49, H145 1.49, C11 1.92", "H145": "Si143 1.49"}, "bader_charges_e": {"C6": -0.08, "Si143": 2.61, "H145": -0.66}, "moments_muB": {"cell": 1.0, "C6": 0.68}, "gap_eV": {"r²SCAN+rVV10": 2.21, "HSE06-D3(BJ)": 2.94}, "dipole_e_Å": -0.27}, {"state": "the saddle", "is": "a saddle", "energy_eV": 1.01, "lengths_Å": {"H145–C6": 1.53, "Si143–H145": 1.69}, "angles_deg": {"Si143–H145–C6": 99}, "imaginary_wavenumber_per_cm": 1555, "stiff_vibrations_per_cm": [1356, 1626, 2127, 2152, 3028], "bonded_neighbours_Å": {"C6": "C10 1.50, C30 1.50, C11 1.51", "Si143": "H144 1.49, H146 1.50, H145 1.69, C11 1.92", "H145": "Si143 1.69"}, "bader_charges_e": {"C6": -0.07, "Si143": 2.23, "H145": -0.33}, "moments_muB": {"cell": 1.0, "C6": 0.39, "Si143": 0.22, "H145": 0.11}, "gap_eV": {"r²SCAN+rVV10": 1.62, "HSE06-D3(BJ)": 2.17}, "dipole_e_Å": -0.29}, {"state": "the path's end", "is": "a minimum", "energy_eV": -0.09, "lengths_Å": {"H145–C6": 1.1, "Si143–H145": 2.57}, "stiff_vibrations_per_cm": [1309, 1349, 1373, 2152, 2178, 3004, 3025], "bonded_neighbours_Å": {"C6": "H145 1.10, C10 1.52, C30 1.52, C11 1.54", "Si143": "H146 1.49, H144 1.49, C11 1.94", "H145": "C6 1.10"}, "bader_charges_e": {"C6": -0.02, "Si143": 1.92, "H145": 0.0}, "moments_muB": {"cell": 1.0, "Si143": 0.59}, "gap_eV": {"r²SCAN+rVV10": 2.02, "HSE06-D3(BJ)": 2.65}, "dipole_e_Å": -0.26}]}, "structures": {"about": "Positions in Å of the reacting groups and the atoms that hold them, with the vacuum along +z. The slab is periodic in its plane, so two bonded atoms may be printed a cell apart. The minima and saddles are r²SCAN+rVV10's.", "the path's start": "C6 3.77 2.71 10.52; C10 2.52 3.52 10.62; C11 5.02 3.50 10.70; C30 3.77 1.76 9.38; Si143 4.98 3.83 12.60; H144 3.90 4.66 13.18; H145 4.80 2.46 13.17; H146 6.24 4.36 13.17", "the saddle": "C6 3.77 2.70 10.56; C10 2.52 3.53 10.61; C11 5.03 3.54 10.65; C30 3.77 1.76 9.39; Si143 4.83 3.66 12.55; H144 4.00 4.70 13.23; H145 3.92 2.33 12.04; H146 6.13 3.61 13.29", "the path's end": "C6 3.76 2.67 10.61; C10 2.51 3.54 10.61; C11 5.03 3.53 10.69; C30 3.77 1.77 9.38; Si143 5.06 3.95 12.59; H144 4.05 4.85 13.22; H145 3.72 2.04 11.51; H146 6.38 4.30 13.18"}, "run_times": ["relaxations with the learned potential PET-MAD and D3(BJ) (146 atoms): 56 s on 8 vCPUs (AMD EPYC).", "search for the step's paths with the learned potential PET-MAD and D3(BJ) (146 atoms): 802 s on 16 vCPUs (AMD EPYC).", "search for the lowest product with the learned potential PET-MAD and D3(BJ) (146 atoms): 360 s on 16 vCPUs (Intel Xeon).", "single points of a molecule or a capped cluster in HSE06-D3(BJ), ωB97M-V, r²SCAN+rVV10, in a triple-zeta basis, in PySCF, 3 runs (16 atoms): 150 to 153 s each on 8 vCPUs (AMD EPYC).", "CCSD(T) of a molecule or a capped cluster in a triple-zeta basis, with MP2 in a quadruple-zeta one, in PySCF, 3 runs (16 atoms): 234 to 563 s each on 16 vCPUs (AMD EPYC, Intel Xeon)."]}